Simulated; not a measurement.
{"pair": "Ar–Kr", "atomic_numbers": [18, 36], "series": ["Short-range repulsion between Ar and another atom", "Short-range repulsion between Kr and another atom"], "about": "The energy of two neutral atoms as they're pushed together, over that of the separate atoms in the same method. It sets how an ion scatters and slows in plasma etching, sputtering and implantation. Each value is that of the lowest electronic state found with the nuclei at rest. A real collision can be too fast to stay in that state, and can eject electrons, and in a solid the neighbours change the last few eV.", "method": "All-electron calculations in PySCF, spin-unrestricted, with scalar relativity (spin-free X2C), Gaussian nuclei, density fitting and no spin–orbit coupling. The basis is Dyall's uncontracted all-electron triple-zeta one, to which we added even-tempered diffuse functions, and d and f functions in its gaps. It has no counterpoise correction. Of the functionals, r²SCAN is the main one, and only ωB97M-V has a term for dispersion.", "search": "At each distance r²SCAN searched the spins and the numbers of filled σ, π, δ and φ orbitals, in the like double-zeta basis, with real orbitals and the symmetry C2v. It moved one electron at a time, tried the neighbouring distances' configurations and orbitals, and tried opposite spins on the two atoms. The other methods ranked up to twelve of its configurations within 2 eV of its lowest, in that basis. Its own lowest few and each of theirs were then run in the triple-zeta basis, where each method gives its lowest. They all start from r²SCAN's orbitals, so they can miss a state that it puts higher or lacks, as where Hartree–Fock would part the two spins further, or slide into another of the same symmetry. No solution's stability was tested, so one may be a saddle point, and too high. For each free atom, up to eight within 2 eV were run in every method. A d-block atom was also run from every high-spin filling of its s and d orbitals, and of their hybrids. Under about 100 eV, Hartree–Fock then made a like search of its own for the pair, and gives the lower of its two results. MP2 and CCSD(T) weren't run on that search's states.", "correlated_methods": "CCSD(T) is unrestricted MP2 in the triple-zeta basis, plus the difference between CCSD(T) and MP2 in the double-zeta one, without its highest empty orbitals. For the pair it's the lowest over the configurations that are lowest in r²SCAN, ωB97M-V or MP2. A run with an amplitude over 0.6 has broken down, and isn't counted, for the pair or for an atom. CCSD(T) also needs the same Hartree–Fock determinant in both bases. So under 100 eV it isn't given where a jump in the difference between their MP2 correlation energies suggests otherwise, as at about 0.2% of points. MP2 and CCSD(T) correlate the outer 26 of the 54 electrons, and are given only at distances where a gap still lies between those and the rest. In MP2 tests of four heavy pairs that freeze shallow shells, that raised the repulsion by up to 4% at 20 to 110 eV, and by up to 16% at a few eV.", "formulas": "ZBL, Kr–C and Molière aren't calculations of this pair. They're the general screened Coulomb formulas that simulators of sputtering and implantation use, with the last two on Firsov's screening length, as in SDTrimSP's manual (Mutzke et al., report IPP 2019-02).", "numerical_checks": "A sample of 89 pairs was searched again, about twice as widely. Atoms with open d shells are the hardest to search, and there is one such atom in 39 of those pairs, and two in 14. Of the sample's 1845 distances, the second search was over 0.05 eV lower at 5 (at worst by 0.08 eV, for Mg–La at 2.2 Å, or 4% of its energy of 2.11 eV), and the first at 4 (at worst by 0.12 eV, for Br–Zr at 2 Å, or 7.1% of its energy of -1.67 eV). At 24 test geometries of 12 pairs, a much finer grid, exact integrals on the same density, and dropping fewer nearly dependent functions each moved r²SCAN's repulsion by at most 0.004 eV, and at most 0.7%.", "lab_check": "Pairs of noble gases missed our check against 26 curves of 14 pairs, which were fitted to the scattering of fast beams between 1954 and 1974, and mostly come from one review (Leonas, Sov. Phys. Usp. 15, 266 (1973)). At the middles of those curves, from 0.4 to 78 eV, r²SCAN's closest approach is off by a mean 5.4% (the mark was 5%, the signed mean is +3.7% and the worst 13%), CCSD(T)'s by 5.4% and the ZBL formula's by 9.7%. In its changes between pairs, of a mean 0.61 Å, r²SCAN is off by 21% (the mark was a third), with the right sign in 219 of the 222 over 0.1 Å.", "free_atoms_in_r²SCAN": {"Ar": {"spin": 0, "highest_filled_level_eV": -10.71}, "Kr": {"spin": 0, "highest_filled_level_eV": -9.65}}, "energies_eV": [{"distance_Å": 0.2, "r²SCAN": 11820.1, "LDA": 11797.2, "PBE0": 11815.8, "ωB97M-V": 11821.6, "Hartree–Fock": 11835.8, "ZBL": 11611.4, "Kr–C": 11552.7, "Molière": 11216.5}, {"distance_Å": 0.25, "r²SCAN": 7230.7, "LDA": 7213.1, "PBE0": 7227.6, "ωB97M-V": 7232.2, "Hartree–Fock": 7241.8, "ZBL": 7165.2, "Kr–C": 7201.8, "Molière": 7141.5}, {"distance_Å": 0.3, "r²SCAN": 4713.6, "LDA": 4698.9, "PBE0": 4711.1, "ωB97M-V": 4715.0, "Hartree–Fock": 4722.8, "ZBL": 4679.6, "Kr–C": 4750.7, "Molière": 4855.7}, {"distance_Å": 0.35, "r²SCAN": 3255.6, "LDA": 3242.6, "PBE0": 3253.5, "ωB97M-V": 3257.0, "Hartree–Fock": 3264.3, "ZBL": 3187.5, "Kr–C": 3261.7, "Molière": 3456.2}, {"distance_Å": 0.4, "r²SCAN": 2352.8, "LDA": 2340.9, "PBE0": 2351.3, "ωB97M-V": 2354.3, "Hartree–Fock": 2363.1, "MP2": 2359.2, "CCSD(T)": 2360.1, "ZBL": 2243.9, "Kr–C": 2308.5, "Molière": 2541.7}, {"distance_Å": 0.45, "r²SCAN": 1714.8, "LDA": 1705.0, "PBE0": 1713.6, "ωB97M-V": 1716.2, "Hartree–Fock": 1723.3, "MP2": 1719.7, "CCSD(T)": 1720.4, "ZBL": 1622.0, "Kr–C": 1673.9, "Molière": 1914.2}, {"distance_Å": 0.5, "r²SCAN": 1245.9, "LDA": 1238.0, "PBE0": 1244.9, "ωB97M-V": 1247.0, "Hartree–Fock": 1251.7, "MP2": 1248.4, "CCSD(T)": 1249.0, "ZBL": 1198.3, "Kr–C": 1238.3, "Molière": 1467.3}, {"distance_Å": 0.6, "r²SCAN": 709.6, "LDA": 703.9, "PBE0": 709.4, "ωB97M-V": 711.0, "Hartree–Fock": 714.5, "MP2": 711.2, "CCSD(T)": 711.9, "ZBL": 688.5, "Kr–C": 711.4, "Molière": 895.0}, {"distance_Å": 0.7, "r²SCAN": 444.2, "LDA": 439.6, "PBE0": 444.0, "ωB97M-V": 445.5, "Hartree–Fock": 449.1, "MP2": 445.3, "CCSD(T)": 446.0, "ZBL": 416.7, "Kr–C": 430.0, "Molière": 564.9}, {"distance_Å": 0.8, "r²SCAN": 294.5, "LDA": 290.5, "PBE0": 294.4, "ωB97M-V": 295.7, "Hartree–Fock": 299.6, "MP2": 295.5, "CCSD(T)": 296.2, "ZBL": 262.1, "Kr–C": 270.1, "Molière": 364.8}, {"distance_Å": 0.9, "r²SCAN": 200.0, "LDA": 196.4, "PBE0": 199.8, "ωB97M-V": 201.1, "Hartree–Fock": 205.0, "MP2": 200.9, "CCSD(T)": 201.6, "ZBL": 169.9, "Kr–C": 174.8, "Molière": 239.6}, {"distance_Å": 1.0, "r²SCAN": 136.7, "LDA": 133.5, "PBE0": 136.5, "ωB97M-V": 137.7, "Hartree–Fock": 140.8, "MP2": 137.5, "CCSD(T)": 138.0, "ZBL": 112.8, "Kr–C": 115.8, "Molière": 159.4}, {"distance_Å": 1.1, "r²SCAN": 93.66, "LDA": 91.04, "PBE0": 93.58, "ωB97M-V": 94.57, "Hartree–Fock": 97.28, "MP2": 94.17, "CCSD(T)": 94.61, "ZBL": 76.44, "Kr–C": 78.05, "Molière": 107.1}, {"distance_Å": 1.2, "r²SCAN": 65.72, "LDA": 62.96, "PBE0": 65.34, "ωB97M-V": 65.95, "Hartree–Fock": 68.67, "MP2": 65.66, "CCSD(T)": 66.05, "ZBL": 52.74, "Kr–C": 53.35, "Molière": 72.59}, {"distance_Å": 1.3, "r²SCAN": 47.69, "LDA": 45.28, "PBE0": 47.32, "ωB97M-V": 47.83, "Hartree–Fock": 50.12, "MP2": 47.65, "CCSD(T)": 47.96, "ZBL": 36.98, "Kr–C": 36.87, "Molière": 49.54}, {"distance_Å": 1.4, "r²SCAN": 35.72, "LDA": 33.92, "PBE0": 35.57, "ωB97M-V": 36.41, "Hartree–Fock": 37.96, "MP2": 36.19, "CCSD(T)": 36.49, "ZBL": 26.31, "Kr–C": 25.71, "Molière": 34.01}, {"distance_Å": 1.5, "r²SCAN": 27.21, "LDA": 25.54, "PBE0": 27.04, "ωB97M-V": 27.57, "Hartree–Fock": 29.2, "MP2": 27.52, "CCSD(T)": 27.81, "ZBL": 18.97, "Kr–C": 18.05, "Molière": 23.47}, {"distance_Å": 1.6, "r²SCAN": 20.42, "LDA": 18.97, "PBE0": 20.27, "ωB97M-V": 20.75, "Hartree–Fock": 22.58, "MP2": 20.71, "CCSD(T)": 21.0, "ZBL": 13.85, "Kr–C": 12.75, "Molière": 16.27}, {"distance_Å": 1.8, "r²SCAN": 11.4, "LDA": 10.31, "PBE0": 11.25, "ωB97M-V": 11.55, "Hartree–Fock": 12.82, "MP2": 11.52, "CCSD(T)": 11.71, "ZBL": 7.64, "Kr–C": 6.45, "Molière": 7.904}, {"distance_Å": 2.0, "r²SCAN": 6.207, "LDA": 5.418, "PBE0": 6.094, "ωB97M-V": 6.256, "Hartree–Fock": 7.104, "MP2": 6.214, "CCSD(T)": 6.349, "ZBL": 4.379, "Kr–C": 3.31, "Molière": 3.888}, {"distance_Å": 2.2, "r²SCAN": 3.289, "LDA": 2.731, "PBE0": 3.219, "ωB97M-V": 3.295, "Hartree–Fock": 3.856, "MP2": 3.248, "CCSD(T)": 3.339, "ZBL": 2.592, "Kr–C": 1.718, "Molière": 1.932}, {"distance_Å": 2.4, "r²SCAN": 1.695, "LDA": 1.306, "PBE0": 1.66, "ωB97M-V": 1.683, "Hartree–Fock": 2.059, "MP2": 1.643, "CCSD(T)": 1.704, "ZBL": 1.574, "Kr–C": 0.899, "Molière": 0.968}, {"distance_Å": 2.6, "r²SCAN": 0.846, "LDA": 0.578, "PBE0": 0.835, "ωB97M-V": 0.829, "Hartree–Fock": 1.085, "MP2": 0.8, "CCSD(T)": 0.84, "ZBL": 0.975, "Kr–C": 0.474, "Molière": 0.488}, {"distance_Å": 2.8, "r²SCAN": 0.406, "LDA": 0.223, "PBE0": 0.409, "ωB97M-V": 0.388, "Hartree–Fock": 0.565, "MP2": 0.369, "CCSD(T)": 0.395, "ZBL": 0.614, "Kr–C": 0.252, "Molière": 0.248}, {"distance_Å": 3.0, "r²SCAN": 0.184, "LDA": 0.06, "PBE0": 0.193, "ωB97M-V": 0.168, "Hartree–Fock": 0.292, "MP2": 0.156, "CCSD(T)": 0.173, "ZBL": 0.391, "Kr–C": 0.134, "Molière": 0.126}, {"distance_Å": 3.25, "r²SCAN": 0.059, "LDA": -0.015, "PBE0": 0.07, "ωB97M-V": 0.048, "Hartree–Fock": 0.126, "MP2": 0.04, "CCSD(T)": 0.05, "ZBL": 0.226, "Kr–C": 0.062, "Molière": 0.055}, {"distance_Å": 3.5, "r²SCAN": 0.012, "LDA": -0.032, "PBE0": 0.021, "ωB97M-V": 0.004, "Hartree–Fock": 0.054, "MP2": -0.001, "CCSD(T)": 0.005, "ZBL": 0.132, "Kr–C": 0.028, "Molière": 0.024}], "closest_approach": {"about": "The turning point of a head-on collision with that energy in the centre-of-mass frame, by interpolating each method's energies.", "values": [{"energy_eV": 1, "distance_Å": {"r²SCAN": 2.553, "LDA": 2.468, "PBE0": 2.548, "ωB97M-V": 2.548, "Hartree–Fock": 2.625, "MP2": 2.539, "CCSD(T)": 2.552, "ZBL": 2.589, "Kr–C": 2.367, "Molière": 2.391}, "formulas'_errors_in_%_of_r²SCAN's_distance": {"ZBL": 1.4, "Kr–C": -7.3, "Molière": -6.4}, "of_the_methods_but_Hartree–Fock": {"spread_in_%_of_r²SCAN's_distance": 3.3, "against_ZBL": "all stop the atoms closer together"}}, {"energy_eV": 3, "distance_Å": {"r²SCAN": 2.228, "LDA": 2.173, "PBE0": 2.222, "ωB97M-V": 2.229, "Hartree–Fock": 2.281, "MP2": 2.224, "CCSD(T)": 2.233, "ZBL": 2.143, "Kr–C": 2.03, "Molière": 2.074}, "formulas'_errors_in_%_of_r²SCAN's_distance": {"ZBL": -3.8, "Kr–C": -8.9, "Molière": -6.9}, "of_the_methods_but_Hartree–Fock": {"spread_in_%_of_r²SCAN's_distance": 2.7, "against_ZBL": "all stop the atoms farther apart"}}, {"energy_eV": 10, "distance_Å": {"r²SCAN": 1.844, "LDA": 1.81, "PBE0": 1.839, "ωB97M-V": 1.848, "Hartree–Fock": 1.885, "MP2": 1.847, "CCSD(T)": 1.853, "ZBL": 1.708, "Kr–C": 1.671, "Molière": 1.734}, "formulas'_errors_in_%_of_r²SCAN's_distance": {"ZBL": -7.4, "Kr–C": -9.4, "Molière": -5.9}, "of_the_methods_but_Hartree–Fock": {"spread_in_%_of_r²SCAN's_distance": 2.3, "against_ZBL": "all stop the atoms farther apart"}}, {"energy_eV": 30, "distance_Å": {"r²SCAN": 1.464, "LDA": 1.443, "PBE0": 1.462, "ωB97M-V": 1.47, "Hartree–Fock": 1.49, "MP2": 1.469, "CCSD(T)": 1.472, "ZBL": 1.361, "Kr–C": 1.357, "Molière": 1.434}, "formulas'_errors_in_%_of_r²SCAN's_distance": {"ZBL": -7.1, "Kr–C": -7.3, "Molière": -2.1}, "of_the_methods_but_Hartree–Fock": {"spread_in_%_of_r²SCAN's_distance": 2.0, "against_ZBL": "all stop the atoms farther apart"}}, {"energy_eV": 100, "distance_Å": {"r²SCAN": 1.082, "LDA": 1.075, "PBE0": 1.082, "ωB97M-V": 1.085, "Hartree–Fock": 1.092, "MP2": 1.084, "CCSD(T)": 1.085, "ZBL": 1.03, "Kr–C": 1.037, "Molière": 1.118}, "formulas'_errors_in_%_of_r²SCAN's_distance": {"ZBL": -4.8, "Kr–C": -4.2, "Molière": 3.3}, "of_the_methods_but_Hartree–Fock": {"spread_in_%_of_r²SCAN's_distance": 0.9, "against_ZBL": "all stop the atoms farther apart"}}, {"energy_eV": 300, "distance_Å": {"r²SCAN": 0.795, "LDA": 0.792, "PBE0": 0.795, "ωB97M-V": 0.796, "Hartree–Fock": 0.8, "MP2": 0.796, "CCSD(T)": 0.797, "ZBL": 0.77, "Kr–C": 0.777, "Molière": 0.846}, "formulas'_errors_in_%_of_r²SCAN's_distance": {"ZBL": -3.2, "Kr–C": -2.3, "Molière": 6.4}, "of_the_methods_but_Hartree–Fock": {"spread_in_%_of_r²SCAN's_distance": 0.6, "against_ZBL": "all stop the atoms farther apart"}}, {"energy_eV": 1000, "distance_Å": {"r²SCAN": 0.537, "LDA": 0.536, "PBE0": 0.537, "ωB97M-V": 0.537, "Hartree–Fock": 0.538, "MP2": 0.537, "CCSD(T)": 0.537, "ZBL": 0.531, "Kr–C": 0.537, "Molière": 0.577}, "formulas'_errors_in_%_of_r²SCAN's_distance": {"ZBL": -1.0, "Kr–C": 0.1, "Molière": 7.4}, "of_the_methods_but_Hartree–Fock": {"spread_in_%_of_r²SCAN's_distance": 0.3, "against_ZBL": "all stop the atoms farther apart"}}, {"energy_eV": 3000, "distance_Å": {"r²SCAN": 0.3621, "LDA": 0.3615, "PBE0": 0.362, "ωB97M-V": 0.3622, "Hartree–Fock": 0.3626, "ZBL": 0.3583, "Kr–C": 0.3617, "Molière": 0.3725}, "formulas'_errors_in_%_of_r²SCAN's_distance": {"ZBL": -1.0, "Kr–C": -0.1, "Molière": 2.9}, "of_the_methods_but_Hartree–Fock": {"spread_in_%_of_r²SCAN's_distance": 0.2, "against_ZBL": "all stop the atoms farther apart"}}]}, "momentum_transfer_cross_section": {"about": "The classical scattering integral of 1 − cos θ over the impact area, at that energy in the centre-of-mass frame, by our own quadrature. A calculated curve counts only where it's positive, so the pair's attraction is left out. The nuclear stopping is the energy that the moving atom loses to one at rest, integrated over the impact area, and so is that area times half its loss in a head-on collision. It's for the elements' mean masses, and leaves out electronic stopping.", "values": [{"energy_eV": 100, "area_Å²": {"r²SCAN": 4.44, "LDA": 4.35, "PBE0": 4.43, "ωB97M-V": 4.46, "Hartree–Fock": 4.55, "MP2": 4.45, "CCSD(T)": 4.46, "ZBL": 3.96, "Kr–C": 4.0, "Molière": 4.59}, "formulas'_errors_in_%_of_r²SCAN's_area": {"ZBL": -10.8, "Kr–C": -9.8, "Molière": 3.4}, "nuclear_stopping": {"Ar on Kr": {"energy_in_the_laboratory_eV": 148, "eV_Å²": {"r²SCAN": 287.0, "ZBL": 256.0}}, "Kr on Ar": {"energy_in_the_laboratory_eV": 310, "eV_Å²": {"r²SCAN": 601.0, "ZBL": 537.0}}}}, {"energy_eV": 300, "area_Å²": {"r²SCAN": 2.49, "LDA": 2.47, "PBE0": 2.49, "ωB97M-V": 2.5, "Hartree–Fock": 2.53, "MP2": 2.5, "CCSD(T)": 2.5, "ZBL": 2.29, "Kr–C": 2.33, "Molière": 2.75}, "formulas'_errors_in_%_of_r²SCAN's_area": {"ZBL": -8.3, "Kr–C": -6.7, "Molière": 10.2}, "nuclear_stopping": {"Ar on Kr": {"energy_in_the_laboratory_eV": 443, "eV_Å²": {"r²SCAN": 483.0, "ZBL": 443.0}}, "Kr on Ar": {"energy_in_the_laboratory_eV": 929, "eV_Å²": {"r²SCAN": 1010.0, "ZBL": 929.0}}}}, {"energy_eV": 1000, "area_Å²": {"r²SCAN": 1.17, "LDA": 1.17, "PBE0": 1.17, "ωB97M-V": 1.17, "Hartree–Fock": 1.18, "MP2": 1.17, "CCSD(T)": 1.18, "ZBL": 1.14, "Kr–C": 1.16, "Molière": 1.37}, "formulas'_errors_in_%_of_r²SCAN's_area": {"ZBL": -2.9, "Kr–C": -0.8, "Molière": 16.7}, "nuclear_stopping": {"Ar on Kr": {"energy_in_the_laboratory_eV": 1477, "eV_Å²": {"r²SCAN": 757.0, "ZBL": 735.0}}, "Kr on Ar": {"energy_in_the_laboratory_eV": 3098, "eV_Å²": {"r²SCAN": 1590.0, "ZBL": 1540.0}}}}, {"energy_eV": 3000, "area_Å²": {"r²SCAN": 0.561, "LDA": 0.559, "PBE0": 0.561, "ωB97M-V": 0.562, "Hartree–Fock": 0.563, "ZBL": 0.545, "Kr–C": 0.557, "Molière": 0.618}, "formulas'_errors_in_%_of_r²SCAN's_area": {"ZBL": -3.0, "Kr–C": -0.8, "Molière": 10.1}, "nuclear_stopping": {"Ar on Kr": {"energy_in_the_laboratory_eV": 4430, "eV_Å²": {"r²SCAN": 1090.0, "ZBL": 1050.0}}, "Kr on Ar": {"energy_in_the_laboratory_eV": 9293, "eV_Å²": {"r²SCAN": 2280.0, "ZBL": 2210.0}}}}]}, "electronic_states": {"about": "In r²SCAN. The screening is the energy as a share of the bare nuclei's repulsion. The spin is the excess of electrons with one spin over those with the other, or 2S. Where S² is well over S(S + 1), the determinant mixes several spin states, and its spin needn't be the true ground state's. Other methods' spins are given where their lowest configuration's differs. A dipole is positive if the second atom's end is. The next configuration's energy is over the lowest's, and is given only where one that was run lies within 1 eV. It has to differ in its numbers of σ, π, δ or φ electrons, or of doubly filled orbitals.", "values": [{"distance_Å": 0.2, "screening": 0.253, "electrons": "22 σ, 24 π, 8 δ", "spin": 0, "S²": 0.0, "highest_filled_level_eV": -5.5, "dipole_D": 0.44, "starts_tried": 4}, {"distance_Å": 0.25, "screening": 0.194, "electrons": "22 σ, 24 π, 8 δ", "spin": 0, "S²": 0.0, "highest_filled_level_eV": -6.15, "dipole_D": -1.53, "starts_tried": 5}, {"distance_Å": 0.3, "screening": 0.152, "electrons": "22 σ, 24 π, 8 δ", "spin": 0, "S²": 0.0, "highest_filled_level_eV": -5.9, "dipole_D": -2.42, "starts_tried": 5}, {"distance_Å": 0.35, "screening": 0.122, "electrons": "22 σ, 24 π, 8 δ", "spin": 0, "S²": 0.0, "highest_filled_level_eV": -6.01, "dipole_D": -2.59, "starts_tried": 6}, {"distance_Å": 0.4, "screening": 0.101, "electrons": "22 σ, 24 π, 8 δ", "spin": 0, "S²": 0.0, "highest_filled_level_eV": -5.03, "dipole_D": -2.73, "starts_tried": 8}, {"distance_Å": 0.45, "screening": 0.0827, "electrons": "23 σ, 23 π, 8 δ", "spin": 2, "S²": 2.0, "highest_filled_level_eV": -4.46, "dipole_D": -0.72, "next_configuration_eV": 0.48, "starts_tried": 16}, {"distance_Å": 0.5, "screening": 0.0668, "electrons": "24 σ, 22 π, 8 δ", "spin": 2, "S²": 2.01, "highest_filled_level_eV": -3.91, "dipole_D": 0.85, "next_configuration_eV": 0.32, "starts_tried": 20}, {"distance_Å": 0.6, "screening": 0.0456, "electrons": "24 σ, 23 π, 7 δ", "spin": 2, "S²": 2.0, "highest_filled_level_eV": -3.84, "dipole_D": 0.19, "next_configuration_eV": 0.14, "starts_tried": 22}, {"distance_Å": 0.7, "screening": 0.0333, "electrons": "24 σ, 24 π, 6 δ", "spin": 2, "S²": 2.0, "highest_filled_level_eV": -4.39, "dipole_D": -0.04, "next_configuration_eV": 0.89, "starts_tried": 14}, {"distance_Å": 0.8, "screening": 0.0252, "electrons": "24 σ, 24 π, 6 δ", "spin": 2, "S²": 2.0, "highest_filled_level_eV": -3.67, "dipole_D": -0.02, "next_configuration_eV": 0.76, "starts_tried": 18}, {"distance_Å": 0.9, "screening": 0.0193, "electrons": "24 σ, 24 π, 6 δ", "spin": 2, "S²": 2.0, "highest_filled_level_eV": -2.3, "dipole_D": -0.13, "next_configuration_eV": 0.63, "starts_tried": 17}, {"distance_Å": 1.0, "screening": 0.0146, "electrons": "25 σ, 24 π, 5 δ", "spin": 2, "S²": 2.0, "highest_filled_level_eV": -2.6, "dipole_D": 0.28, "next_configuration_eV": 0.11, "starts_tried": 19}, {"distance_Å": 1.1, "screening": 0.011, "electrons": "25 σ, 24 π, 5 δ", "spin": 2, "S²": 2.0, "highest_filled_level_eV": -2.36, "dipole_D": 0.2, "spin_in_other_methods": {"LDA": 0, "ωB97M-V": 0, "MP2": 0, "CCSD(T)": 0}, "next_configuration_eV": 0.6, "starts_tried": 17}, {"distance_Å": 1.2, "screening": 0.00845, "electrons": "26 σ, 24 π, 4 δ", "spin": 0, "S²": 0.0, "highest_filled_level_eV": -2.76, "dipole_D": 0.52, "next_configuration_eV": 0.25, "starts_tried": 14}, {"distance_Å": 1.3, "screening": 0.00664, "electrons": "26 σ, 24 π, 4 δ", "spin": 0, "S²": 0.0, "highest_filled_level_eV": -2.72, "dipole_D": 0.69, "next_configuration_eV": 0.38, "starts_tried": 12}, {"distance_Å": 1.4, "screening": 0.00536, "electrons": "26 σ, 24 π, 4 δ", "spin": 2, "S²": 2.0, "highest_filled_level_eV": -2.52, "dipole_D": -0.85, "spin_in_other_methods": {"Hartree–Fock": 0}, "starts_tried": 13}, {"distance_Å": 1.5, "screening": 0.00437, "electrons": "26 σ, 24 π, 4 δ", "spin": 0, "S²": 0.0, "highest_filled_level_eV": -2.14, "dipole_D": 0.04, "spin_in_other_methods": {"Hartree–Fock": 2}, "next_configuration_eV": 0.16, "starts_tried": 12}, {"distance_Å": 1.6, "screening": 0.0035, "electrons": "26 σ, 24 π, 4 δ", "spin": 0, "S²": 0.0, "highest_filled_level_eV": -2.45, "dipole_D": -0.89, "starts_tried": 8}, {"distance_Å": 1.8, "screening": 0.0022, "electrons": "26 σ, 24 π, 4 δ", "spin": 0, "S²": 0.0, "highest_filled_level_eV": -3.87, "dipole_D": -0.9, "starts_tried": 5}, {"distance_Å": 2.0, "screening": 0.00133, "electrons": "26 σ, 24 π, 4 δ", "spin": 0, "S²": 0.0, "highest_filled_level_eV": -5.45, "dipole_D": -0.61, "starts_tried": 5}, {"distance_Å": 2.2, "screening": 0.000775, "electrons": "26 σ, 24 π, 4 δ", "spin": 0, "S²": 0.0, "highest_filled_level_eV": -6.74, "dipole_D": -0.4, "starts_tried": 5}, {"distance_Å": 2.4, "screening": 0.000436, "electrons": "26 σ, 24 π, 4 δ", "spin": 0, "S²": 0.0, "highest_filled_level_eV": -7.7, "dipole_D": -0.26, "starts_tried": 5}, {"distance_Å": 2.6, "screening": 0.000236, "electrons": "26 σ, 24 π, 4 δ", "spin": 0, "S²": 0.0, "highest_filled_level_eV": -8.38, "dipole_D": -0.17, "starts_tried": 5}, {"distance_Å": 2.8, "screening": 0.000122, "electrons": "26 σ, 24 π, 4 δ", "spin": 0, "S²": 0.0, "highest_filled_level_eV": -8.85, "dipole_D": -0.11, "starts_tried": 5}, {"distance_Å": 3.0, "screening": 5.9e-05, "electrons": "26 σ, 24 π, 4 δ", "spin": 0, "S²": 0.0, "highest_filled_level_eV": -9.16, "dipole_D": -0.07, "starts_tried": 5}, {"distance_Å": 3.25, "screening": 2.05e-05, "electrons": "26 σ, 24 π, 4 δ", "spin": 0, "S²": 0.0, "highest_filled_level_eV": -9.41, "dipole_D": -0.03, "starts_tried": 5}, {"distance_Å": 3.5, "screening": 4.48e-06, "electrons": "26 σ, 24 π, 4 δ", "spin": 0, "S²": 0.0, "highest_filled_level_eV": -9.54, "dipole_D": -0.02, "starts_tried": 5}]}, "convergence_with_the_basis": [{"distance_Å": 0.35, "r²SCAN_eV": {"double_zeta": 3283.3, "triple_zeta": 3255.6, "quadruple_zeta": 3253.1}, "triple_over_quadruple_in_%": 0.1}, {"distance_Å": 0.8, "r²SCAN_eV": {"double_zeta": 297.9, "triple_zeta": 294.5, "quadruple_zeta": 293.9}, "triple_over_quadruple_in_%": 0.2}, {"distance_Å": 1.5, "r²SCAN_eV": {"double_zeta": 27.5, "triple_zeta": 27.21, "quadruple_zeta": 27.14}, "triple_over_quadruple_in_%": 0.3}, {"distance_Å": 2.2, "r²SCAN_eV": {"double_zeta": 3.324, "triple_zeta": 3.289, "quadruple_zeta": 3.28}, "triple_over_quadruple_in_%": 0.3}], "against_VASP": {"about": "How close VASP's PAW files can come. These are other runs than those above: r²SCAN without spin and with Fermi smearing of 0.3 eV, for the pair and its atoms, so that both codes treat spin and occupations alike. The values are free energies. VASP had its PBE-made files, a cubic box of 11 Å and the stated cutoff. Its error is against PySCF with all electrons, and includes those of its frozen cores, its overlapping spheres, its cutoff and its box, and that of PySCF's basis. The box's reached 3.5% in tests with Cs, at 3 eV. VASP's error is given as a percentage only where the all-electron repulsion is over 3 eV. A null is a run that didn't converge or finish, as VASP's may not where its spheres overlap far.", "values": [{"distance_Å": 0.9, "all_electrons_eV": 200.1, "VASP_eV": {"Ar and Kr at 400 eV": 207.5, "Ar_GW and Kr_GW at 900 eV": 203.5}, "error_in_%": {"Ar and Kr at 400 eV": 3.7, "Ar_GW and Kr_GW at 900 eV": 1.7}}, {"distance_Å": 1.0, "all_electrons_eV": 136.5, "VASP_eV": {"Ar and Kr at 400 eV": 139.1, "Ar_GW and Kr_GW at 900 eV": 139.0}, "error_in_%": {"Ar and Kr at 400 eV": 1.9, "Ar_GW and Kr_GW at 900 eV": 1.8}}, {"distance_Å": 1.1, "all_electrons_eV": 93.63, "VASP_eV": {"Ar and Kr at 400 eV": 94.35, "Ar_GW and Kr_GW at 900 eV": 94.89}, "error_in_%": {"Ar and Kr at 400 eV": 0.8, "Ar_GW and Kr_GW at 900 eV": 1.4}}, {"distance_Å": 1.2, "all_electrons_eV": 65.51, "VASP_eV": {"Ar and Kr at 400 eV": 65.94, "Ar_GW and Kr_GW at 900 eV": 65.74}, "error_in_%": {"Ar and Kr at 400 eV": 0.7, "Ar_GW and Kr_GW at 900 eV": 0.3}}, {"distance_Å": 1.3, "all_electrons_eV": 47.52, "VASP_eV": {"Ar and Kr at 400 eV": 48.02, "Ar_GW and Kr_GW at 900 eV": 47.3}, "error_in_%": {"Ar and Kr at 400 eV": 1.1, "Ar_GW and Kr_GW at 900 eV": -0.5}}, {"distance_Å": 1.4, "all_electrons_eV": 35.62, "VASP_eV": {"Ar and Kr at 400 eV": 36.18, "Ar_GW and Kr_GW at 900 eV": 35.41}, "error_in_%": {"Ar and Kr at 400 eV": 1.5, "Ar_GW and Kr_GW at 900 eV": -0.6}}, {"distance_Å": 1.5, "all_electrons_eV": 26.97, "VASP_eV": {"Ar and Kr at 400 eV": 27.45, "Ar_GW and Kr_GW at 900 eV": 26.84}, "error_in_%": {"Ar and Kr at 400 eV": 1.8, "Ar_GW and Kr_GW at 900 eV": -0.5}}, {"distance_Å": 1.6, "all_electrons_eV": 20.36, "VASP_eV": {"Ar and Kr at 400 eV": 20.71, "Ar_GW and Kr_GW at 900 eV": 20.31}, "error_in_%": {"Ar and Kr at 400 eV": 1.7, "Ar_GW and Kr_GW at 900 eV": -0.2}}, {"distance_Å": 1.8, "all_electrons_eV": 11.4, "VASP_eV": {"Ar and Kr at 400 eV": 11.54, "Ar_GW and Kr_GW at 900 eV": 11.41}, "error_in_%": {"Ar and Kr at 400 eV": 1.3, "Ar_GW and Kr_GW at 900 eV": 0.1}}, {"distance_Å": 2.0, "all_electrons_eV": 6.207, "VASP_eV": {"Ar and Kr at 400 eV": 6.262, "Ar_GW and Kr_GW at 900 eV": 6.21}, "error_in_%": {"Ar and Kr at 400 eV": 0.9, "Ar_GW and Kr_GW at 900 eV": 0.1}}, {"distance_Å": 2.2, "all_electrons_eV": 3.289, "VASP_eV": {"Ar and Kr at 400 eV": 3.308, "Ar_GW and Kr_GW at 900 eV": 3.287}, "error_in_%": {"Ar and Kr at 400 eV": 0.6, "Ar_GW and Kr_GW at 900 eV": -0.1}}]}, "run_times": ["a free atom's levels in PySCF, in r²SCAN and then Hartree–Fock, to choose its frozen core, 2 runs (1 atoms): 3 s each on 16 vCPUs (AMD EPYC, Intel Xeon).", "all-electron runs of a free atom in PySCF: a search of its configurations in r²SCAN, and then LDA, PBE0, ωB97M-V, Hartree–Fock, MP2 and CCSD(T), 2 runs (1 atoms): 6 to 10 s each on 16 vCPUs (AMD EPYC, Intel Xeon).", "all-electron runs of the pair at each distance in PySCF: a search of its configurations in r²SCAN, and then LDA, PBE0, ωB97M-V, Hartree–Fock, MP2 and CCSD(T) (2 atoms): 1,495 s on 32 vCPUs (Intel Xeon).", "a search of the pair's configurations, in all-electron Hartree–Fock in PySCF (2 atoms): 301 s on 16 vCPUs (AMD EPYC).", "all-electron r²SCAN single points without spin in PySCF, of the pair and its atoms (2 atoms): 65 s on 16 vCPUs (AMD EPYC)."]}